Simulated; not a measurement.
{"formula": "In2GaSnSe6", "space_group": "C2/c", "property": "electric field gradients and quadrupole couplings", "method": {"name": "r²SCAN+rVV10", "program": "dft", "known_error": "In our tests on 74 crystals, 83 quadrupole couplings of various elements lay typically 10% from the measured ones, and within 25% four times in five, though small ones can be far off."}, "notes": ["The gradients are for atoms at rest. Vzz is the tensor's principal value of largest size. A coupling is the size of eQVzz/h, for the isotope's tabulated quadrupole moment Q (Stone, IAEA, INDC(NDS)-0833, 2021). A site's number counts its element's sites in the structure's order.", "Spin–orbit coupling is left out, which can move the gradients at and beside In and Sn. In our tests it moved some heavy elements' by next to nothing, and Bi's in Bi₂Se₃ by over half."], "caution": "Some of these results are doubtful; see the notes after them.", "values": {"sites": {"In": {"Vzz_1e21_V_per_m2": -9.27, "asymmetry": 0.43, "isotope": "115In", "quadrupole_coupling_size_MHz": 173, "highest_NQR_line_MHz": 28.4}, "Ga": {"Vzz_1e21_V_per_m2": 4.02, "asymmetry": 0.98, "isotope": "69Ga", "quadrupole_coupling_size_MHz": 16.6, "highest_NQR_line_MHz": 9.53}, "Sn": {"Vzz_1e21_V_per_m2": -3.84, "asymmetry": 0.44}, "Se1": {"Vzz_1e21_V_per_m2": -12.8, "asymmetry": 0.9}, "Se2": {"Vzz_1e21_V_per_m2": -8.87, "asymmetry": 0.17}, "Se3": {"Vzz_1e21_V_per_m2": -13.5, "asymmetry": 0.68}}}, "structure": {"cell": {"a": 12.41, "b": 13.229, "c": 7.11, "beta": 111}, "sites": [["In", "8f", 0.1202, 0.0868, 0.1553], ["Ga", "4e", 0, 0.6697, 0.25], ["Sn", "4e", 0, 0.3974, 0.25], ["Se", "8f", 0.1192, 0.0968, 0.5249], ["Se", "8f", 0.1306, 0.4413, 0.6599], ["Se", "8f", 0.1389, 0.2763, 0.0716]], "relaxed_in": "r²SCAN+rVV10", "starting_structure": "a calculated one from the Alexandria database"}, "ground_state": {"method": "r²SCAN+rVV10", "program": "dft", "energy_above_hull_meV_per_atom": 102, "magnetic_order": "none"}, "notes_on_the_results": {"notes": ["By Löwdin's projections, Ga's p orbital along the axis of Vzz holds 0.54 electrons, and the two across it 0.59 each on average. These counts move charge from anions to cations, so they compare only between sites with like neighbours, and to about 0.03 electron. In our tests an imbalance of under 0.2 electron followed the gradient poorly.", "At In, Sn, Se1, Se2 and Se3, a coarser mesh of k-points may change the gradient by up to a quarter, or by 0.04 × 10²¹ V/m² where it is small.", "Where the asymmetry is near 1, Vzz's sign and axis say little."]}, "run_times": {"this_property": ["r²SCAN+rVV10 single point with electric field gradients, 2 runs (20 atoms): 26 s (175 k-points) and 37 s (350 k-points) on 16 vCPUs (AMD EPYC).", "r²SCAN+rVV10 single point (20 atoms, 175 k-points): 36 s on 16 vCPUs (AMD EPYC).", "Together these used 26 vCPU-minutes."]}}